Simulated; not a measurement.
{"material": "amorphous Ga₆₅In₃₅ oxide", "family": "amorphous oxide semiconductors", "design": {"base": "Ga", "second": "In", "second_percent": 35, "third": null, "third_percent": 0, "fourth": null, "fourth_percent": 0}, "nominal_atomic_percent": {"Ga": 26.0, "In": 14.0, "O": 60.0}, "method": "The learned potential PET-MAD-S 1.6 cooled 6 melts of about 100 atoms (starting temperature 3100 to 4000 K) at 67 to 87 K/ps, with its pressure corrected to DFT's, to 45% of their starting temperature, and then to 300 K in a few ps. r²SCAN+rVV10 then relaxed each glass's atoms and volume at 0 K. Springs kept the hot anions from pairing. So fast a quench leaves more disorder than a real glass has, and the composition may really crystallise or unmix. VASP then calculated the cells in r²SCAN+rVV10 at one k-point, without spin. A cell counts as relaxed if no force is over 0.15 eV/Å. A learned potential proposes how the ions follow a strain or a field, and directions in which it slides are pinned. That can leave one cell's modulus a fifth too high. The moduli are Voigt's averages, an upper bound. Neighbours are counted within 1.32 times the cation's usual distance to its three nearest anions, and their means are over the cations. The mean bond length averages each kind of bond's median. The formation energy is from the elements' crystals and molecules, whose runs had their own cutoff and k-meshes, with no correction. The electrons' responses are plain r²SCAN's. ε∞ is from our DFT code, by perturbation theory on a 3×3×3 mesh, with the cells as VASP had relaxed them. The ions' part of κ is VASP's, with Born charges from a finite field at one k-point. The spectrum is VASP's, of independent electrons on a 3×3×3 mesh, with the empty bands raised by HSE06's shift. Tauc's line is fitted where α is 30,000 to 200,000 per cm, and no gap is given where it ends well below the cells' lowest transitions. The index is at 633 nm, from our DFT code's ε∞, with that spectrum's dispersion.", "check_against_measurements": {"summary": "Against measurements on dense films and bulk glasses of oxides and oxynitrides, this method's mean error, and its root-mean-square error in a change, were: density 1% low and 5% (45 cases); Young's modulus 18% low and 21% (29 cases); index 1% high and 3% (34 cases); dielectric constant κ 3% low and 37% (76 cases); Tauc gap 13% low and 23% (31 cases, and 1 with no value). Over amorphous materials of all sorts, they were 1% high and 2% for 50 bond lengths, and 1% high and 13% for 53 coordination numbers. No formation energy or thermal conductivity was compared. Those cases had ε∞ from VASP's finite field at one k-point, so the index and κ with our DFT code's ε∞ haven't been compared with measurements.", "properties": {"density": {"bar": "met", "least_change_taken_as_resolved": "12%"}, "Young's modulus": {"bar": "missed, with an error in a change of 21% (23% among films), against a bar of 11% and 64% for predicting no change", "least_change_taken_as_resolved": "26%"}, "refractive index": {"bar": "missed, with an error in a change of 4.1% among films, against a bar of 3.5% and 19% for predicting no change", "least_change_taken_as_resolved": "7%"}, "dielectric constant κ": {"bar": "missed, with an error in a change of 37% (45% among films), against a bar of 15% and 90% for predicting no change", "least_change_taken_as_resolved": "57%"}, "mean bond length": {"bar": "missed, with an error in a change of 2.7% among films, against a bar of 2% and 22% for predicting no change", "least_change_taken_as_resolved": "4%"}, "mean coordination number": {"bar": "missed, with an error in a change of 13% (15% among films), against a bar of 10% and 69% for predicting no change", "least_change_taken_as_resolved": "17%"}}}, "density_g_per_cm3": {"mean": 5.892, "standard_error": 0.049, "cells": 6}, "youngs_modulus_gpa": {"mean": 115.617, "standard_error": 4.382, "cells": 6}, "refractive_index": {"mean": 2.015, "standard_error": 0.01, "cells": 4}, "static_dielectric_constant": {"mean": 14.562, "standard_error": 0.804, "cells": 4}, "mean_coordination": {"mean": 4.962, "standard_error": 0.031, "cells": 6}, "mean_bond_length_angstrom": {"mean": 1.994, "standard_error": 0.005, "cells": 6}, "formation_energy_ev_per_atom": {"mean": -1.927, "standard_error": 0.008, "cells": 6}, "reuss_lower_bound_on_youngs_modulus_gpa": 105.885, "neighbours": {"Ga": {"O": {"number": 4.622, "median_distance_angstrom": 1.895}}, "In": {"O": {"number": 5.595, "median_distance_angstrom": 2.146}}, "O": {"Ga": {"number": 2.003, "median_distance_angstrom": 1.895}, "In": {"number": 1.306, "median_distance_angstrom": 2.146}}}, "notes_on_the_results": {"remarks": ["HSE06's highest filled and lowest empty levels at Γ, which may be a defect's, lie 2.99, 2.80, 2.82, 2.86 eV apart in the cells. It puts the six levels on each side of the gap 1.16 eV further apart, on average, than r²SCAN does.", "No Tauc gap is given, since the fitted line ends below the cells' lowest transitions.", "The cells' own indices are 2.017, 2.004, 1.997, 2.041, and those cells' mean density is 5.865 g/cm³."]}, "run_times": ["r²SCAN response to a field in our DFT code, 4 runs (100 atoms): 26 to 39 s each on one H100."]}